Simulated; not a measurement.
{"formula": "MgCd3Te4", "space_group": "I-42m", "property": "Bader charges", "method": {"name": "r²SCAN+rVV10, with Bader's analysis of the density", "program": "our DFT code", "known_error": "In our tests on over 100 crystals, our DFT code's and VASP's mean charges of an element differed by 0.01 e in the median, and by about 0.3 e at most, in perchlorates, where our DFT code's match a calculation with all the electrons."}, "notes": ["A Bader charge is not an oxidation state: in a salt it's usually smaller, and in an alloy it also counts how the atoms share the space.", "Our own script averages the atoms' charges, and gives any maximum of the density on a bond between two like atoms of a non-metal or metalloid to those atoms.", "The values leave out spin–orbit coupling.", "The remaining notes are on the crystal's structure and ground state.", "The gap in r²SCAN+rVV10 is typically 20 to 30% too narrow, by our tests.", "With spin–orbit coupling a gap in r²SCAN+rVV10 is usually too narrow, so it needn't be nearer the real one than the gap without."], "structure": {"cell": {"a": 6.497, "c": 12.993}, "sites": [["Mg", "2a", 0, 0, 0], ["Cd", "2b", 0, 0, 0.5], ["Cd", "4d", 0, 0.5, 0.25], ["Te", "8i", 0.2472, 0.2472, 0.1237]], "relaxed_in": "r²SCAN+rVV10", "starting_structure": "a calculated one from the Alexandria database"}, "values": {"mean_charges_e": {"Mg": 1.6, "Cd": 0.61, "Te": -0.86}, "mean_basin_volumes_Å3": {"Mg": 7.6, "Cd": 24.5, "Te": 48.3}}, "ground_state": {"method": "r²SCAN+rVV10", "program": "our DFT code", "energy_above_hull_meV_per_atom": 2, "magnetic_order": "none"}, "run_times": {"this_property": ["Our DFT code, r²SCAN+rVV10 single point with Bader charges (8 atoms, 147 k-points): 23 s on 4 vCPUs (AMD EPYC)."]}}